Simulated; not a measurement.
{"formula": "MnWMoO6", "space_group": "Pc", "property": "a calculation that gave no result", "of": {"calculation": "magnetocrystalline anisotropy", "settings": {"functional": "r2SCAN", "self-consistent": false}}, "method": {"name": "magnetocrystalline anisotropy, for the crystal as relaxed in r²SCAN+U (U = 1.7 eV on Mn, 3 eV on W and 2.7 eV on Mo)", "program": "dft"}, "notes": ["The remaining notes are on the crystal's structure and ground state.", "The gap in r²SCAN+U may be too narrow, but a U on Mo or W can also open a gap in a crystal that is really a metal.", "r²SCAN+U can choose the wrong magnetic order, or give one to a crystal that really has none.", "With a U, an order of the d orbitals can distort a crystal far more than it really does."], "structure": {"cell": {"a": 4.728, "b": 4.742, "c": 10.371, "beta": 116.39}, "sites": [["Mn", "2a", 0, 0.2457, 0], ["W", "2a", 0.3311, 0.257, 0.3358], ["Mo", "2a", 0.6728, 0.2447, 0.6708], ["O", "2a", 0.0508, 0.0297, 0.8296], ["O", "2a", 0.3103, 0.4424, 0.4927], ["O", "2a", 0.3969, 0.0495, 0.1883], ["O", "2a", 0.62, 0.4601, 0.8256], ["O", "2a", 0.6877, 0.072, 0.4975], ["O", "2a", 0.9925, 0.4545, 0.1874]], "relaxed_in": "r²SCAN+U (U = 1.7 eV on Mn, 3 eV on W and 2.7 eV on Mo)", "starting_structure": "a calculated one from the Alexandria database"}, "ground_state": {"method": "r²SCAN+U", "program": "dft", "energy_above_hull_meV_per_atom": 68, "magnetic_order": "ferrimagnetic"}, "notes_on_the_results": {"notes": ["The anisotropy is not settled, since the spins' response to spin–orbit coupling comes out unstable. An unstable response may be the method's fault, or the calculated collinear order may be no minimum.", "The remaining notes are on the crystal's structure and ground state.", "The crystal's relaxation began in space group P4_2nm with 18 atoms in the primitive cell, and didn't keep that symmetry."]}, "run_times": {"this_calculation": ["r²SCAN single point with force-theorem magnetic anisotropy, stopped by an error, 3 runs (18 atoms, 60 k-points, spin-polarised): 45 to 83 s each on 16 vCPUs (AMD EPYC), summing to 3.0 min."]}}